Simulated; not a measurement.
{"formula": "KCON5", "space_group": "P2_1/c", "property": "Bader charges", "method": {"name": "r²SCAN, with Bader's analysis of the density", "program": "our DFT code", "known_error": "In our tests on over 100 crystals, our DFT code's and VASP's mean charges of an element differed by 0.01 e in the median, and by about 0.3 e at most, in perchlorates, where our DFT code's match a calculation with all the electrons."}, "notes": ["Sites are numbered by element in the order of the structure's list, and are given only where an element's atoms differ by 0.05 e or more.", "A Bader charge is not an oxidation state: in a salt it's usually smaller, and in an alloy it also counts how the atoms share the space.", "Our own script averages the atoms' charges, and gives any maximum of the density on a bond between two like atoms of a non-metal or metalloid to those atoms.", "The remaining notes are on the crystal's structure and ground state.", "The gap in r²SCAN is typically 20 to 30% too narrow, by our tests."], "structure": {"cell": {"a": 4.175, "b": 12.656, "c": 7.983, "beta": 94.68}, "sites": [["K", "4e", 0.1027, 0.2334, 0.4685], ["C", "4e", 0.2993, 0.5053, 0.66], ["O", "4e", 0.4424, 0.6789, 0.7565], ["N", "4e", 0.0639, 0.5376, 0.5445], ["N", "4e", 0.3077, 0.0262, 0.6455], ["N", "4e", 0.3504, 0.5753, 0.1792], ["N", "4e", 0.4118, 0.0908, 0.2024], ["N", "4e", 0.4718, 0.578, 0.7554]], "relaxed_in": "r²SCAN", "starting_structure": "a calculated one from the Materials Cloud three-dimensional crystals database, as copied in the data set Massive Atomic Diversity"}, "values": {"mean_charges_e": {"K": 0.89, "C": 1.48, "O": -0.64, "N": -0.35}, "charges_of_unlike_sites_e": {"N1": -0.59, "N2": -0.13, "N3": -0.13, "N4": -0.68, "N5": -0.2}, "mean_basin_volumes_Å3": {"K": 21.5, "C": 5.2, "O": 17.5, "N": 12.2}}, "ground_state": {"method": "r²SCAN", "program": "our DFT code", "energy_above_hull_meV_per_atom": 569, "magnetic_order": "none"}, "run_times": {"this_property": ["Our DFT code, r²SCAN single point with Bader charges (32 atoms, 108 k-points): 22 s on 16 vCPUs (Intel Xeon)."]}}